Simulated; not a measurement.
{"formula": "NaMg3Si4O11F", "space_group": "C2", "property": "electric field gradients and quadrupole couplings", "method": {"name": "r²SCAN", "program": "dft", "known_error": "In our tests on 74 crystals, 83 quadrupole couplings of various elements lay typically 10% from the measured ones, and within 25% four times in five, though small ones can be far off."}, "notes": ["The gradients are for atoms at rest. Vzz is the tensor's principal value of largest size. A coupling is the size of eQVzz/h, for the isotope's tabulated quadrupole moment Q (Stone, IAEA, INDC(NDS)-0833, 2021). A site's number counts its element's sites in the structure's order.", "The remaining notes are on the crystal's structure and ground state.", "The gap in r²SCAN is typically 20 to 30% too narrow, by our tests."], "caution": "Some of these results are doubtful; see the notes after them.", "values": {"sites": {"Na1": {"Vzz_1e21_V_per_m2": 1.33, "asymmetry": 0.9, "Vzz_axis": "at 84° to its shortest bond (to O)", "isotope": "23Na", "quadrupole_coupling_size_MHz": 3.34, "highest_NQR_line_MHz": 1.88}, "Na2": {"Vzz_1e21_V_per_m2": -1.62, "asymmetry": 0.91, "Vzz_axis": "towards a neighbouring O", "isotope": "23Na", "quadrupole_coupling_size_MHz": 4.08, "highest_NQR_line_MHz": 2.3}, "Mg1": {"Vzz_1e21_V_per_m2": -2.69, "asymmetry": 0.11, "isotope": "25Mg", "quadrupole_coupling_size_MHz": 12.9, "highest_NQR_line_MHz": 3.87}, "Mg2": {"Vzz_1e21_V_per_m2": 0.93, "asymmetry": 0.9, "isotope": "25Mg", "quadrupole_coupling_size_MHz": 4.49, "highest_NQR_line_MHz": 1.21}, "Mg3": {"Vzz_1e21_V_per_m2": -0.36, "asymmetry": 0.53, "isotope": "25Mg", "quadrupole_coupling_size_MHz": 1.72, "highest_NQR_line_MHz": 0.493}, "Mg4": {"Vzz_1e21_V_per_m2": -0.31, "asymmetry": 0.35, "isotope": "25Mg", "quadrupole_coupling_size_MHz": 1.47, "highest_NQR_line_MHz": 0.431}, "Mg5": {"Vzz_1e21_V_per_m2": 1.31, "asymmetry": 0.12, "isotope": "25Mg", "quadrupole_coupling_size_MHz": 6.33, "highest_NQR_line_MHz": 1.89}, "Mg6": {"Vzz_1e21_V_per_m2": -0.76, "asymmetry": 0.22, "isotope": "25Mg", "quadrupole_coupling_size_MHz": 3.66, "highest_NQR_line_MHz": 1.09}, "Si1": {"Vzz_1e21_V_per_m2": -4.94, "asymmetry": 0.38}, "Si2": {"Vzz_1e21_V_per_m2": -4.47, "asymmetry": 0.34}, "Si3": {"Vzz_1e21_V_per_m2": 1.72, "asymmetry": 0.85}, "Si4": {"Vzz_1e21_V_per_m2": 1.34, "asymmetry": 0.46}, "O1": {"Vzz_1e21_V_per_m2": 4.52, "asymmetry": 0.08, "isotope": "17O", "quadrupole_coupling_size_MHz": 2.8, "highest_NQR_line_MHz": 0.839}, "O2": {"Vzz_1e21_V_per_m2": 4.84, "asymmetry": 0.15, "isotope": "17O", "quadrupole_coupling_size_MHz": 3.0, "highest_NQR_line_MHz": 0.895}, "O3": {"Vzz_1e21_V_per_m2": 4.76, "asymmetry": 0.25, "isotope": "17O", "quadrupole_coupling_size_MHz": 2.95, "highest_NQR_line_MHz": 0.874}, "O4": {"Vzz_1e21_V_per_m2": 5.14, "asymmetry": 0.37, "isotope": "17O", "quadrupole_coupling_size_MHz": 3.18, "highest_NQR_line_MHz": 0.93}, "O5": {"Vzz_1e21_V_per_m2": 5.54, "asymmetry": 0.48, "isotope": "17O", "quadrupole_coupling_size_MHz": 3.43, "highest_NQR_line_MHz": 0.988}, "O6": {"Vzz_1e21_V_per_m2": 4.73, "asymmetry": 0.23, "isotope": "17O", "quadrupole_coupling_size_MHz": 2.93, "highest_NQR_line_MHz": 0.87}, "O7": {"Vzz_1e21_V_per_m2": 8.3, "asymmetry": 0.21, "isotope": "17O", "quadrupole_coupling_size_MHz": 5.13, "highest_NQR_line_MHz": 1.53}, "O8": {"Vzz_1e21_V_per_m2": 7.67, "asymmetry": 0.38, "isotope": "17O", "quadrupole_coupling_size_MHz": 4.75, "highest_NQR_line_MHz": 1.39}, "O9": {"Vzz_1e21_V_per_m2": 8.14, "asymmetry": 0.34, "isotope": "17O", "quadrupole_coupling_size_MHz": 5.04, "highest_NQR_line_MHz": 1.48}, "O10": {"Vzz_1e21_V_per_m2": 8.37, "asymmetry": 0.23, "isotope": "17O", "quadrupole_coupling_size_MHz": 5.18, "highest_NQR_line_MHz": 1.54}, "O11": {"Vzz_1e21_V_per_m2": 8.48, "asymmetry": 0.17, "isotope": "17O", "quadrupole_coupling_size_MHz": 5.25, "highest_NQR_line_MHz": 1.57}, "F": {"Vzz_1e21_V_per_m2": -2.04, "asymmetry": 0.07}}}, "structure": {"cell": {"a": 9.654, "b": 17.875, "c": 5.298, "beta": 101.81}, "sites": [["Na", "2a", 0, -0.0008, 0], ["Na", "2b", 0, 0.2256, 0.5], ["Mg", "2a", 0, 0.4721, 0], ["Mg", "2a", 0, 0.6428, 0], ["Mg", "2a", 0, 0.8208, 0], ["Mg", "2b", 0, 0.552, 0.5], ["Mg", "2b", 0, 0.7306, 0.5], ["Mg", "2b", 0, 0.9091, 0.5], ["Si", "4c", 0.2073, 0.4001, 0.7304], ["Si", "4c", 0.2116, 0.0567, 0.7173], ["Si", "4c", 0.2159, 0.3153, 0.2356], ["Si", "4c", 0.2182, 0.1446, 0.221], ["O", "4c", 0.1117, 0.645, 0.711], ["O", "4c", 0.1143, 0.8139, 0.7088], ["O", "4c", 0.1158, 0.5576, 0.2138], ["O", "4c", 0.1229, 0.4776, 0.7245], ["O", "4c", 0.1235, 0.8974, 0.2177], ["O", "4c", 0.1417, 0.9772, 0.7027], ["O", "4c", 0.1479, 0.3502, 0.4664], ["O", "4c", 0.1473, 0.3579, 0.9687], ["O", "4c", 0.154, 0.2294, 0.2088], ["O", "4c", 0.1548, 0.1052, 0.4494], ["O", "4c", 0.1558, 0.1061, 0.944], ["F", "4c", 0.1039, 0.7295, 0.2036]], "relaxed_in": "r²SCAN", "starting_structure": "a calculated one from the Materials Project"}, "ground_state": {"method": "r²SCAN", "program": "dft", "energy_above_hull_meV_per_atom": 0, "magnetic_order": "none"}, "notes_on_the_results": {"notes": ["Where the asymmetry is near 1, Vzz's sign and axis say little."]}, "run_times": {"this_property": ["r²SCAN single point with electric field gradients (40 atoms, 105 k-points): 25 s on 16 vCPUs (Intel Xeon)."]}}